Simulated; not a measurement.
{"formula": "K2CaPbF6", "space_group": "P2_1/c", "property": "Bader charges", "method": {"name": "r²SCAN, with Bader's analysis of the density", "program": "our DFT code", "known_error": "In our tests on over 100 crystals, our DFT code's and VASP's mean charges of an element differed by 0.01 e in the median, and by about 0.3 e at most, in perchlorates, where our DFT code's match a calculation with all the electrons."}, "notes": ["A Bader charge is not an oxidation state: in a salt it's usually smaller, and in an alloy it also counts how the atoms share the space.", "Our own script averages the atoms' charges, and gives any maximum of the density on a bond between two like atoms of a non-metal or metalloid to those atoms.", "The values leave out spin–orbit coupling.", "The remaining notes are on the crystal's structure and ground state.", "Without spin–orbit coupling, the gap in r²SCAN of a halide of Tl or Pb is typically about 10% too narrow.", "With spin–orbit coupling a gap in r²SCAN is usually too narrow, so it needn't be nearer the real one than the gap without."], "structure": {"cell": {"a": 6.252, "b": 6.467, "c": 10.866, "beta": 124.96}, "sites": [["K", "4e", 0.2327, 0.053, 0.7501], ["Ca", "2a", 0, 0, 0], ["Pb", "2d", 0.5, 0, 0.5], ["F", "4e", 0.1297, 0.2164, 0.4385], ["F", "4e", 0.2299, 0.6953, 0.4437], ["F", "4e", 0.3476, 0.0474, 0.2384]], "relaxed_in": "r²SCAN", "starting_structure": "a calculated one from the Alexandria database"}, "values": {"mean_charges_e": {"K": 0.89, "Ca": 1.67, "Pb": 1.58, "F": -0.84}, "mean_basin_volumes_Å3": {"K": 20.0, "Ca": 11.7, "Pb": 21.9, "F": 17.8}}, "ground_state": {"method": "r²SCAN", "program": "our DFT code", "energy_above_hull_meV_per_atom": 20, "magnetic_order": "none"}, "run_times": {"this_property": ["Our DFT code, r²SCAN single point with Bader charges (20 atoms, 120 k-points): 11 s on 16 vCPUs (Intel Xeon)."]}}